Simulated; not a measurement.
{"formula": "Zr2MnFe", "space_group": "P4/mmm", "property": "magnetic moments under pressure", "method": {"name": "r²SCAN, from cells of slightly less and more volume with the shape and atoms relaxed, at 0 K", "program": "dft", "known_error": "In our tests of r²SCAN on three strongly magnetic metals, the net moment's fall with pressure was within 12% of the measured one in two of them, but three times too small in YFe₂, and in 29 crystals whose d ln m/d ln V was 1 or more, another meta-GGA found no magnetic order in half, and typically differed by a factor of two in the rest."}, "notes": ["The remaining notes are on the crystal's structure and ground state.", "r²SCAN puts the magnetic metals Cr, Fe and Co too low in energy beside many of their compounds, so one that has been made can seem unstable, most of all where that element is among its competing phases.", "r²SCAN can give a metal moments that are too large, or that the real one lacks, and can choose the wrong order."], "values": {"log_moment_slope_with_log_volume": 1.3, "hydrostatic_bulk_modulus_GPa": 90.7}, "structure": {"cell": {"a": 3.248, "c": 6.726}, "sites": [["Zr", "2g", 0, 0, 0.2668], ["Mn", "1c", 0.5, 0.5, 0], ["Fe", "1d", 0.5, 0.5, 0.5]], "relaxed_in": "r²SCAN", "starting_structure": "a calculated one from the Alexandria database"}, "ground_state": {"method": "r²SCAN", "program": "dft", "energy_above_hull_meV_per_atom": 114, "magnetic_order": "ferrimagnetic"}, "notes_on_the_results": {"notes": ["With 2% less and more volume (steps of 0.02 in ln V), and the shape and atoms relaxed, in the same magnetic order, the pressure changes by +1.87 and −1.75 GPa, which is a bulk modulus of 90.7 GPa. Each 1% of volume changes a by 0.32% and c by 0.36%.", "The integral of the spin density's size, which is 1.90 μB per atom, changes by −2.63% when squeezed and by +2.58% when stretched, so d ln m/d ln V is 1.30. The net moment changes by −0.106 and +0.097 μB per formula unit."]}, "run_times": {"this_property": ["r²SCAN relaxation in a fixed cell, 7 runs (4 atoms, 2,800 k-points, spin-polarised): from 9 s (1 step) to 46 s (2 steps) on 16 vCPUs, summing to 2.0 min."]}}